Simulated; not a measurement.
{"formula": "SmBi2O4Br", "space_group": "P4/mmm", "property": "effective masses", "method": {"name": "r²SCAN without spin–orbit coupling or phonons, as the bare bands' conductivity masses, averaged over each edge's carriers at 300 K", "program": "Our DFT code and BoltzTraP2 26.3.1", "known_error": "Without spin–orbit coupling, masses in compounds of Tl, Pb, Bi, Po or At can be far off, and in our tests on two lead chalcogenides were about four times the measured ones or more."}, "notes": ["A carrier's mass is the harmonic mean over directions.", "The distance to the next band is the least at one k-point, among the states within 0.1 eV of the edge.", "Spin–orbit coupling on its heavy atoms can change the masses markedly.", "Real 4f levels, which are left out, can lie within the gap, and then take the place of a band edge.", "The remaining notes are on the crystal's structure and ground state.", "Sm is calculated as trivalent, with its 4f electrons held in the core, so their moment and levels are left out. Its PAW file is pslibrary's, regenerated with an added f projector that was set by agreement with VASP.", "Sm's empty 4f level may really lie below the conduction band, and narrow the gap.", "The gap in r²SCAN is typically 20 to 30% too narrow, by our tests.", "With spin–orbit coupling a gap in r²SCAN is usually too narrow, so it needn't be nearer the real one than the gap without.", "The ground state's values with spin–orbit coupling are our DFT code's without it, plus the changes that VASP finds in r²SCAN, since our DFT code can't add it with our PAW files that hold 4f electrons in the core."], "caution": "The crystal's structure or ground state is in some doubt; see the notes after the results.", "values": {"electron_mass_mₑ": 0.28, "electron_masses_by_direction_mₑ": {"in the ab plane": 0.22, "along c": 0.52}, "electron_density_of_states_mass_mₑ": 0.29, "effective_density_of_conduction_states_at_300_K_per_cm3": 3.9e+18, "conduction_bottom_at": "Γ", "distance_to_the_next_conduction_band_eV": 2.02, "hole_mass_mₑ": 1.0, "hole_masses_by_direction_mₑ": {"in the ab plane": 1.1, "along c": 1.0}, "hole_density_of_states_mass_mₑ": 2.0, "effective_density_of_valence_states_at_300_K_per_cm3": 7e+19, "valence_top_at": "R", "distance_to_the_next_valence_band_eV": 0.63}, "structure": {"cell": {"a": 3.919, "c": 9.304}, "sites": [["Sm", "1a", 0, 0, 0], ["Bi", "2h", 0.5, 0.5, 0.2703], ["O", "4i", 0, 0.5, 0.1538], ["Br", "1b", 0, 0, 0.5]], "relaxed_in": "r²SCAN", "starting_structure": "a measured one from the Crystallography Open Database"}, "ground_state": {"method": "r²SCAN", "program": "our DFT code", "energy_above_hull_meV_per_atom": 0, "magnetic_order_without_4f_moments": "none"}, "notes_on_the_results": {"notes": ["The remaining notes are on the crystal's structure and ground state.", "The ground state's band edges weren't searched for again with spin–orbit coupling, so its gap with that may be too wide."]}, "run_times": {"this_property": ["Our DFT code, r²SCAN single point with band energies, 2 runs (8 atoms, 64 k-points): 7 s (bands at 50 k-points) and 8 s (bands at 60 k-points) on 4 vCPUs (AMD EPYC).", "Our DFT code, r²SCAN single point with band energies, 4 runs (8 atoms, 64 k-points): from 7 s (bands at 253 k-points) to 8 s (bands at 320 k-points) on 16 vCPUs (AMD EPYC), summing to 31 s.", "BoltzTraP2, band interpolation and Boltzmann transport (8 atoms, 3 bands, 542 irreducible k-points): 23 s on 4 vCPUs (AMD EPYC).", "Together these used 11 vCPU-minutes."]}}